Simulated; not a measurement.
{"formula": "ScGa7N8", "space_group": "Cm", "property": "point defect", "of": {"defect": "interstitial Ga"}, "method": {"name": "HSE06 supercell at one k-point, with the atoms relaxed from where r²SCAN left them after a search in PBEsol, and corrected for its size, with r²SCAN's changes of energy in a larger supercell of 128 atoms", "program": "VASP 6.6.1, with our DFT code for the band gap and the permittivities, and pydefect 0.10.1 for the correction", "known_error": "This sort of defect wasn't checked systematically, but donors' levels deeper than 0.1 eV were 0.3 eV from measured ones on average, and anion vacancies' 0.5 eV; those tests had no larger supercell and no relaxation in the hybrid."}, "notes": ["Charges from +3 to +1 were calculated, in a supercell of 64 atoms whose images lie 10.0 Å apart. There, at one mean-value k-point, away from Γ, VASP relaxed 46 defect structures with PBEsol, and then, with r²SCAN, the best at each charge that the defect held. A relaxation stops, often at its first step in the second functional, once it is predicted to gain under 4 meV more in the first or 8 meV in the second, and that gain is counted. One that runs out of steps may have up to 50 meV left. The size correction (after Kumagai and Oba) uses a static permittivity of 10.1 to 11.2 by axis.", "Each charge's spin was chosen in PBEsol, at a k-point that splits degenerate levels, so a higher one may be the true one. Only its likeliest places were calculated, so a lower one may have been missed. Only the nearest neighbours are listed, so longer bonds may be left out.", "The remaining notes are on the crystal's structure and ground state.", "The gap in r²SCAN is typically 20 to 30% too narrow, by our tests."], "caution": "Some of these results are doubtful; see the notes after them.", "values": {"host_band_gap_eV": 3.38, "stable_charges": null, "transition_levels": [{"charges": "+3/+1", "above_valence_band_eV": 2.4, "below_conduction_band_eV": 0.98}, {"charges": "+1/0", "above_valence_band_eV": null, "below_conduction_band_eV": null}]}, "structure": {"cell": {"a": 10.434, "b": 6.445, "c": 7.64, "beta": 133}, "sites": [["Sc", "2a", 0, 0, 0], ["Ga", "2a", 0.0884, 0, 0.6671], ["Ga", "2a", 0.504, 0, 0.0043], ["Ga", "2a", 0.5812, 0, 0.6645], ["Ga", "4b", 0.2518, 0.2526, 0.5012], ["Ga", "4b", 0.338, 0.248, 0.1709], ["N", "2a", 0.1984, 0, 0.9997], ["N", "2a", 0.2771, 0, 0.6679], ["N", "2a", 0.6937, 0, 0.0023], ["N", "2a", 0.7623, 0, 0.6538], ["N", "4b", 0.027, 0.2599, 0.1763], ["N", "4b", 0.4406, 0.2518, 0.5021]], "relaxed_in": "r²SCAN", "starting_structure": "an ordered model of a disordered alloy, made by putting other elements into a structure from the Materials Project or the Crystallography Open Database and relaxing it with the learned potential PET-OMat"}, "ground_state": {"method": "r²SCAN", "program": "our DFT code", "energy_above_hull_meV_per_atom": 71, "magnetic_order": "none"}, "notes_on_the_results": {"notes": ["VASP then relaxed the perfect cell and three of the defect's structures in HSE06, on the same lattice. The perfect cell's atoms moved by up to 0.01 Å, which gained 0.00 eV, and the defect's structures were given the same moves beforehand. The valence-band top is the perfect cell's highest level, moved by r²SCAN's step from its k-point to the true top, and the gap of 3.4 eV is HSE06's by our DFT code.", "The study in r²SCAN has these doubts. No charge more negative than +1 was calculated. The defect may rearrange again to take more carriers, so which of those are stable isn't known. The hybrid started only from its structures, so a level beside a charge of 0 isn't settled here either.", "With r²SCAN, VASP also relaxed the states that are stable or nearly so in a larger supercell, of 128 atoms whose images lie 12.3 Å apart, and corrected them likewise. That changed their energies by −0.05 eV at +3, +0.08 eV at +2 and +0.21 eV at +1. HSE06 wasn't run in that cell, and its energies at those charges are given the same changes. A still larger cell might move a level by up to as much again, either way.", "As the Fermi level rises through the gap, the defect's charge seems to go from +3 to +1, then 0. (+3/+1) lies 2.40 eV above the valence-band top and 0.98 eV below the conduction-band bottom. It takes more than one electron at once (negative U), and there the charge +2 lies 0.14 eV higher. (+1/0) is shallow: no supercell had that charge, and a hydrogen-like model with a calculated band mass of 0.21 free-electron masses binds it by roughly 0.026 eV. No negative state was found to be stable in the gap.", "Counting from the valence-band top, the study from r²SCAN's energies, in the same gap, has (+3/+1) at 2.32 eV; (+1/0) shallow, about 0.026 eV from the conduction-band bottom by a hydrogen-like model. Not all of that study's levels are settled.", "At a charge of +3, it has 4 N at 1.91 to 2.26 Å. At a charge of +1, it has 3 N at 1.90 to 2.05 Å and 1 Ga at 2.27 Å, and one N atom has moved 1.0 Å off its site.", "The defect's own relaxation in HSE06 gained 0.03 eV at +3, 0.04 eV at +2 and 0.02 eV at +1.", "The following capture's numbers are only for information, and aren't settled, since one of its two states isn't counted as stable. At a charge of +1 the defect can capture a hole from the valence-band top, which frees 2.26 eV. The atoms then move, by 4.4 amu^½ Å in mass-weighted distance, and give 0.99 eV to phonons, so the emission peaks at 1.27 eV. Of that relaxation, 0.23 eV is the correction for the cell's size, mostly for the ions' polarisation beyond it. The motion and its forces are only those within the cell. By the forces that set off that motion, the phonons' mean energy is 50 meV, and so the Huang–Rhys factor is 20. That makes the band 0.52 eV wide at half its height in the cold, and 0.61 eV at 300 K. The two states' parabolas cross 0.40 eV up, which is the classical barrier to capture without light. Any error in HSE06's gap passes into these energies. This capture is at the level (+2/+1), 2.26 eV above the valence-band top and 1.12 eV below the conduction-band bottom. That isn't among the levels above, since the state at a charge of +2 misses being stable by 0.14 eV where it comes nearest. In that state, with one unpaired electron and 48% of the atoms' spin on one Ga and one N, it has 3 N at 1.86 to 2.01 Å, and one Ga atom has moved 0.7 Å away from it.", "No run was made at a charge of 0, so a deeper state there isn't ruled out. No run was made at a negative charge, since the search stops where PBEsol shows no level of the defect's own for more electrons, so such a state isn't ruled out. No search was made for a distortion that traps its electron on the host's atoms, and one so light is taken to stay free.", "HSE06 often makes so wide a gap too narrow, by a few tenths of an eV or, in the widest, by over 2 eV, so levels may lie further from one edge or both than is given, and one just inside the true gap may be missed."]}, "run_times": {"this_property": ["Our DFT code, r²SCAN single point (16 atoms, 45 k-points): 11 s on 4 vCPUs (Intel Xeon 6975P-C).", "Our DFT code, HSE06 single point with band energies (16 atoms, 45 k-points, bands at 5 k-points): 92 s on 16 vCPUs (AMD EPYC).", "Our DFT code, r²SCAN single point with band energies (16 atoms, 100 k-points, bands at 4 k-points): 21 s on 4 vCPUs (AMD EPYC).", "Our DFT code, r²SCAN DFPT Γ-point phonons, permittivity and Born charges with their ground state (16 atoms, 96 k-points, further k-points of its own for the field's response): 2.6 min on 4 vCPUs (AMD EPYC 9R45).", "pydefect, finite-size charge corrections, 57 runs: 2 to 4 s each on 4 vCPUs, summing to 2.1 min.", "Its runs, timed or not, include those on the perfect crystal, and the semilocal search for the defect's structures."]}}